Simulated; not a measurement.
{"formula": "LuNbO4", "space_group": "I4_1/a", "property": "point defect", "of": {"defect": "Er on Lu's site"}, "method": {"name": "r²SCAN supercell at one k-point, searched from several starting structures in PBEsol, corrected for its size, and set against HSE06's band edges, with the 4f electrons of Er held in the core, as many as Er³⁺ has", "program": "VASP 6.6.1, with our DFT code for the band edges and the permittivity, and pydefect 0.10.1 for the correction", "known_error": "This sort of defect wasn't checked systematically, but donors' levels deeper than 0.1 eV were 0.4 eV from measured ones on average, and anion vacancies' 0.6 eV; any level at which the 4f shell of Er gains or loses an electron is missing, and so is any charge that needs one; formation energies were 0.5 eV off for Schottky and Frenkel pairs, nearly all in halides, and a like calculation of neutral oxygen vacancies was 0.8 eV off."}, "notes": ["Charges from +2 to −2 were calculated, in a supercell of 60 atoms whose images lie 9.8 Å apart. There, at one mean-value k-point, away from Γ, VASP relaxed 17 defect structures with PBEsol, and then, with r²SCAN, the best at each charge that the defect held. A relaxation stops, often at its first step in the second functional, once it is predicted to gain under 4 meV more in the first or 8 meV in the second, and that gain is counted. One that runs out of steps may have up to 50 meV left. The size correction (after Kumagai and Oba) uses a static permittivity of 15 to 23 by axis.", "The 4f electrons of Er are held in the core, so any band edge, level or trapping that they would bring is left out.", "O₂ is taken as no richer than at 1000 K and 1 bar, and all else is at 0 K.", "An electron that might trap itself beside it wasn't sought. This Er has no valence electron left to give once the defect's charge is 0, so at +2 the further holes are on the host's atoms. Only the nearest neighbours are listed, so longer bonds may be left out. In such a compound of Nb, HSE06's gap may be too wide as well as too narrow, and the levels' depths err with it. The edges' error also passes into the formation energies of charged states, and of those with a shallow or localised carrier.", "The remaining notes are on the crystal's structure and ground state.", "In a wide-gap oxide of Ti, V, Nb, Ta, Mo or W, the gap in r²SCAN is typically 0 to 15% below the measured edge of absorption, by our tests."], "caution": "Some of these results are doubtful; see the notes after them.", "values": {"host_band_gap_eV": 5.35, "stable_charges": [0], "further_charges_may_be_stable": true, "transition_levels": [], "formation_energy_with_fermi_level_at_valence_band_top_eV": {"0": 0.07}, "formation_energy_with_fermi_level_in_mid_gap_eV": 0.07, "growth_for_these_energies": {"favours_the_defect": "most", "chemical_potentials_from_elements_at_0_K_eV": {"Er": -8.45, "Lu": -8.0}, "in_equilibrium_with": ["solid ErNbO₄ from the Materials Project"]}}, "structure": {"origin_choice": 2, "cell": {"a": 5.134, "c": 10.816}, "sites": [["Lu", "4a", 0, 0.25, 0.125], ["Nb", "4b", 0, 0.25, 0.625], ["O", "16f", 0.1828, 0.0024, 0.2845]], "relaxed_in": "r²SCAN", "starting_structure": "a guess, made by putting other elements into another crystal's structure, and relaxing or resizing it with learned potentials"}, "ground_state": {"method": "r²SCAN", "program": "our DFT code", "energy_above_hull_meV_per_atom": 0, "magnetic_order": "none"}, "notes_on_the_results": {"notes": ["Aligned by the mean electrostatic potential, HSE06's valence-band top lies 0.72 eV below r²SCAN's, and its conduction-band bottom 0.46 eV above r²SCAN's, whose gap is 4.16 eV with the supercell's settings. Unless it is said below, a deep level stays put while those edges move, so its depth changes by that edge's shift.", "At a charge of 0, it has 8 O at 2.29 to 2.34 Å, where Lu had 8 O at 2.29 to 2.34 Å. At a charge of +2, it has 8 O at 2.19 to 2.43 Å, where Lu had 8 O at 2.29 to 2.34 Å, and one O atom has moved 1.1 Å off its site, and two O have formed a bond of 1.50 Å.", "The following capture's numbers are only for information, and aren't settled, since the energy of one of its two charges isn't. At a charge of +1 the defect can capture an electron from the conduction-band bottom, which frees 4.95 eV. The atoms then move, by 2.6 amu^½ Å in mass-weighted distance, and give 1.07 eV to phonons, so the emission peaks at 3.88 eV. Of that relaxation, 0.49 eV is the correction for the cell's size, mostly for the ions' polarisation beyond it. The motion and its forces are only those within the cell. By the forces that set off that motion, the phonons' mean energy is 55 meV, and so the Huang–Rhys factor is 20. That makes the band 0.57 eV wide at half its height in the cold, and 0.64 eV at 300 K. The two states' parabolas cross 3.5 eV up, which is the classical barrier to capture without light. Any error in HSE06's gap passes into these energies. This capture is at the level (+1/0), 0.40 eV above the valence-band top and 4.95 eV below the conduction-band bottom. That isn't among the levels above, since the state at a charge of +1 misses being stable by 0.24 eV where it comes nearest. In that state the hole traps itself. 53% of its orbital is on one O, with 20% in all on two more O nearby. The first O's 2 bonds to Nb, of 1.90 to 2.68 Å, lengthen by 0.11 Å, its bond to Er, of 2.29 Å, lengthens by 0.06 Å, and its bond to Lu, of 2.33 Å, lengthens by 0.06 Å.", "At a charge of +2, but for the move of the valence-band top to HSE06's, holes are bound hardly more deeply than in the perfect crystal, if at all, and may lie on the host. So that charge isn't counted. The charge +1 misses being stable by 0.23 eV. But its hole is taken to move with the valence-band top from r²SCAN to HSE06, which adds 0.72 eV, while those at +2 aren't, in much the same structure. So it may be stable, and its energy and levels aren't settled. Whether a charge more positive than 0 is stable isn't known, since that turns on an energy that this method can't give.", "These numbers aren't settled, and are only for information. With the Fermi level at the valence-band top, the formation energy came out at −1.20 eV at a charge of +2 and −0.33 eV at +1. A localised carrier's energy is from an orbital of the distorted cell without it, and moves with its band edge from r²SCAN to HSE06. Counted from the valence-band top, the runs put the level (+2/0) at 0.64 eV.", "Another form of this crystal is 2 meV per atom lower, so this one may be unstable to a distortion that this supercell can't hold."]}, "run_times": {"this_property": ["Our DFT code, r²SCAN single point (12 atoms, 75 k-points): 7 s on 4 vCPUs (AMD EPYC).", "Our DFT code, HSE06 single point with band energies (12 atoms, 32 k-points, bands at 2 k-points): 26 s on 16 vCPUs (AMD EPYC).", "Our DFT code, r²SCAN single point with band energies (12 atoms, 128 k-points, bands at 4 k-points): 8 s on 4 vCPUs (AMD EPYC).", "Our DFT code, r²SCAN DFPT Γ-point phonons, permittivity and Born charges with their ground state (12 atoms, 75 k-points, further k-points of its own for the field's response): 24 s on 16 vCPUs (AMD EPYC).", "pydefect, finite-size charge corrections, 19 runs: 2 to 4 s each on 4 vCPUs (AMD EPYC), summing to 55 s.", "Its runs, timed or not, include those on the perfect crystal, and any on an element, but not those behind its hull of competing phases."]}}